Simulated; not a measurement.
{"formula": "MnH2Cl6", "space_group": "C2/c", "property": "magnetic ground state among collinear orders", "method": {"name": "r²SCAN+U+rVV10 (U = 1.7 eV on Mn)", "program": "dft", "known_error": "On oxides and halides with a U in our tests, it told rightly whether a magnet has a net moment or is an antiferromagnet in 158 of 184, missed measured ordered moments by 0.3 μB on average, and gave an order to 10 of 11 that really have none. Its competing phases and elements may have used any of our builds. Put on one zero, their energies agreed within 0.13 meV per atom in nine of ten, but about one magnetic run in fifty ended in another state."}, "notes": ["The moments are spins alone, and a site's is that within a sphere whose radius is about 0.4 of its atom's shortest bond.", "A label such as Cl1 counts that element's sites, in the structure's order.", "In our tests on five chlorides and bromides, the gap in r²SCAN with a U was up to 1.5 eV too narrow."], "caution": "Some of these results are doubtful; see the notes after them.", "values": {"magnetic_order": "ferromagnetic", "kind_of_order_is_decided_in_this_method": false, "net_moment_μB_per_formula_unit": 3.0, "magnetisation_T": 0.18, "site_moments_μB": {"Mn": 3.03, "Cl1": -0.08, "Cl2": -0.04}, "list_of_orders": [{"order": "spins opposed in none of the Mn–Mn pairs at 3.50 Å and all at 7.37 Å", "energy_meV_per_magnetic_atom": -0.1}, {"order": "parallel spins", "energy_meV_per_magnetic_atom": 0}, {"order": "spins opposed in none of the Mn–Mn pairs at 3.50 Å and half at 7.37 Å", "energy_meV_per_magnetic_atom": 0.0}, {"order": "spins opposed in half of the Mn–Mn pairs at 3.50 Å and none at 7.37 Å", "energy_meV_per_magnetic_atom": 3.6}, {"order": "spins opposed in all of the Mn–Mn pairs at 3.50 Å and all at 7.37 Å", "energy_meV_per_magnetic_atom": 3.6}]}, "structure": {"cell": {"a": 12.317, "b": 10.762, "c": 5.838, "beta": 96.37}, "sites": [["Mn", "4e", 0, 0.0901, 0.25], ["H", "8f", 0.1258, 0.4767, 0.8062], ["Cl", "8f", 0.1053, 0.0721, 0.5988], ["Cl", "8f", 0.1103, 0.2291, 0.1331], ["Cl", "8f", 0.1302, 0.4075, 0.6243]], "relaxed_in": "r²SCAN+U+rVV10 (U = 1.7 eV on Mn)", "starting_structure": "a calculated one from the Alexandria database"}, "ground_state": {"method": "r²SCAN+U+rVV10", "program": "dft", "energy_above_hull_meV_per_atom": 52}, "notes_on_the_results": {"notes": ["By their coarse meshes of k-points, the list's energies can be several meV off.", "The magnetic order is undecided, since the lowest states are too close to rank with confidence. One of them has opposed spins and no net moment, and the values are for another.", "No state is clearly lower than this one, of those found from 14 collinear starts. The list's distances and energies, per Mn, are from rougher runs with fewer k-points, on the structure relaxed from parallel spins. With the full k-points, and relaxed only where that promised a gain, the best other state lies 0.1 meV per Mn lower. That is so slight that parallel spins are shown by convention. The gap depends on the order: in r²SCAN+U+rVV10 and on the same k-points, another state, with opposed spins and no net moment, has a gap that is 0.06 eV wider. In the rougher runs, an opposed order at +3.6 meV per Mn has a gap in r²SCAN+U+rVV10 that is 0.18 eV wider than parallel spins'. The list leaves out further states, from +3.6 up."]}}